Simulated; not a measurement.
{"title": "Ligand exchange on a hydrogen-ended face, on Si(100)-(2×1), with one H on each dimer atom: SiMe₂Cl₂ binds at Si–H and loses Cl as HCl", "sort": "ligand exchange on a hydrogen-ended face", "process": "Steps of this sort occur in a precursor's half-cycle of atomic layer deposition. These molecules and this surface are one of many combinations that were calculated for comparison, and need not be a working process.", "equation": "Si–H* + SiMe₂Cl₂ → Si–SiMe₂Cl* + HCl", "notation": "A star marks what is bound to the surface. Me is methyl.", "surface": "Si(100)-(2×1), with one H on each dimer atom", "molecules": ["SiMe₂Cl₂, dichlorodimethylsilane", "HCl, hydrogen chloride"], "series": [{"series": "on several surfaces: SiMe₂Cl₂ binds at X–H and loses Cl as HCl", "what_changes": "the surface", "here": "Si(100)-(2×1), with one H on each dimer atom"}, {"series": "on Si(100)-(2×1), with one H on each dimer atom: SiMe₂L₂ binds at Si–H and loses L as HL", "what_changes": "the ligand L", "here": "Cl"}, {"series": "on Si(100)-(2×1), with one H on each dimer atom: a precursor of Si binds at Si–H and loses Cl as HCl", "what_changes": "the rest of the precursor", "here": "SiMe₂Cl₂"}], "method": {"slab": "The slab was cut from the bulk crystal, with 7 atomic layers and an H-capped back. The lowest 2 layers and their H are held. The cell has r²SCAN+rVV10's own lattice constants. This is the flat monohydride, whereas a wafer that was last cleaned in HF is rougher and richer in H. For this record DFT relaxed all but the 32 held atoms of the slab's 80 (Si₅₆H₂₄), in a periodic cell of 10.87 by 10.87 Å at 90° (1.18 nm²) that is 27.5 Å high. Any DFT that went into making the slab beforehand, as for its lattice constants, was done in our DFT code, another plane-wave PAW code.", "dft": "Plane-wave PAW DFT in VASP 6.6.1, with a cutoff of 500 eV, a 2×2 mesh of k-points shifted from Γ by 0.5 and 0.5 of a step, Gaussian smearing of 0.01 eV and a dipole correction. Each gas is one molecule in a box, at the same cutoff. The PAW datasets are VASP's C_GW_new, Cl_h, H_GW and Si, whose projectors are applied in real space on slabs. Structures were converged on r²SCAN+rVV10's own forces, to 0.03 eV/Å unless a doubt says otherwise, by our optimiser, in which a learned potential only chooses the next point. Each energy is then a single point from a fresh start, with its total moment held at a whole number. Where a closed shell on a slab had orbitals that polarise easily, or a narrow gap, a start with opposed moments was tried too, and a triplet if that won, if the gap was narrow or, in r²SCAN+rVV10, if one atom had filled and empty levels close together. A molecule with a small gap was tried at other total moments. Other methods began from r²SCAN+rVV10's moments, and on a slab kept an open shell's total. The lowest state is given, and that search can miss a lower one. The values in HSE06-D3(BJ), rev-vdW-DF2 and RPBE are such single points on r²SCAN+rVV10's structures, and not those methods' own minima or saddles. RPBE has no dispersion term, so can put a state that dispersion binds, as it does a large adsorbed molecule, far too high. Short launches in RPBE start each run, seed its spins, and print the charges of r²SCAN+rVV10's orbitals, which they then hold still. Their energies and forces, of which VASP can warn, aren't used.", "search": "Paths were searched with the potential PET-MAD (PET-MAD-S 1.6, learned from r²SCAN without spin), with D3(BJ) added. From 2 choices of reacting atoms it relaxed 224 poses with the bonds half made, tried to climb from 32 of them to saddles, and drove the bonds from 20 other starts, and found 43 paths, repeats included. A second learned potential made 147 further searches for saddles and relaxed 200 poses of the adsorbed gas. 6 of the lowest paths were then tried in DFT. The record gives one that runs downhill from the gas if there is one, and otherwise the lowest, preferring those without side reactions. Each saddle has a negative curvature in DFT, and was followed down on both sides. A lower path, or another reaction altogether, may exist. Any barrier between the gas and the path's start wasn't searched for in DFT.", "clusters": "A value “on a cluster” is the slab's in HSE06-D3(BJ), plus the named method's less HSE06-D3(BJ)'s on C2H16Cl2Si5, which is cut from each structure around the reacting atoms, with H on its 8 cut bonds. A gas is its own cluster. Those runs are PySCF's, all-electron and scalar-relativistic (X2C), with density fitting and no counterpoise correction. The functionals are in x2c-TZVPPall with added diffuse functions, and the VV10 and rVV10 terms are evaluated on densities that were converged without them. CCSD(T) is on restricted Hartree–Fock orbitals in x2c-TZVPPall, with a frozen core, and without the empty natural orbitals that MP2 and HSE06 hardly fill. MP2 adds those orbitals and the step to x2c-QZVPPall with diffuse functions, without extrapolating. Whatever the cluster leaves out, such as most of a molecule's binding by dispersion, stays the hybrid's. As a test of the cut, the change from r²SCAN+rVV10 to HSE06-D3(BJ) in the barrier differs by 0.05 eV between cluster and slab, or 3% of that value. In six other cases, ωB97M-V's values on a cluster lay a mean 0.07 eV (6%) from its values on the whole slab in our DFT code, mostly binding more, and 0.19 eV (25%) for one adsorption.", "zero_point_terms": "They are harmonic, from the vibrations of 17 atoms at and around the reacting bonds, with all the others held. Each is for r²SCAN+rVV10's own states, and needn't suit a method whose value is between others. DFT's are from central differences of 0.03 Å, which soften the turning of an X–H, so that a free H₂'s or HF's reads up to about 200i cm⁻¹. "}, "known_errors": ["This sort of step hasn't been checked against measurements. Where 17 of our saddles' energies from the gas were set against experiments, mostly for small molecules on silicon and metals, r²SCAN+rVV10 was off by 0.38 eV on average (70% of their mean size), and too low in 16. On the same structures the error was 0.30 eV (55%) in rev-vdW-DF2, 0.28 eV (51%) in RPBE. These checks, and any counts of repeated searches, are from calculations in our DFT code, another code. On our DFT code's structures for 81 cases, VASP's barriers and energies differed from that code's by a mean 0.016 eV in r²SCAN+rVV10 (1.4% of their mean size), by 0.009 eV or less in HSE06-D3(BJ) and RPBE (under 1%), and by 0.031 eV in rev-vdW-DF2 (3%). In the 38 quickest of 64 cases that were repeated whole, r²SCAN+rVV10's values differed by a median 0.013 eV (1%). But three of those searches ended with another path or site, and had values up to fourfold, or 1.5 eV, apart.", "In 97 random steps of this kind, searched with one potential, a second search with twice the tries found a path more than 0.1 eV lower, or one with no barrier, in 16, where barriers averaged 0.9 eV. Three slower ones hadn't ended, and neither search can find a mechanism that wasn't among its routes.", "In our DFT code, a finer k-mesh moved barriers and reaction energies by under 0.01 eV on average (under 1%), and by 0.17 eV at most.", "Energies are electronic ones, extrapolated to no smearing, with no zero-point, thermal or entropy terms and no spin–orbit coupling. They hold for this slab and coverage, and the slab's size wasn't varied for this case."], "reacting_bonds": {"site_and_mechanism": "at a SiH bonded to three Si, with that group's own hydrogen", "bonds_to_form": ["H79–Cl90", "Si81–Si55"], "bonds_to_break": ["Si55–H79", "Si81–Cl90"]}, "outcome": "One saddle was found on the path.", "values": [{"quantity": "barrier", "definition": "The energy of the saddle less that of the path's start.", "eV": {"r²SCAN+rVV10": 1.81, "CCSD(T) on a cluster": 2.08, "HSE06-D3(BJ)": 1.78, "rev-vdW-DF2": 1.63, "RPBE": 2.37, "ωB97M-V on a cluster": 2.04}, "agreement": "The slab's 3 methods with dispersion span 0.18 eV, or 10% of r²SCAN+rVV10's value.", "zero_point_term_to_add_eV": {"r²SCAN+rVV10": -0.06}}, {"quantity": "saddle's energy from the gas", "definition": "The energy of the saddle less that of the reactants apart. It's negative where the saddle lies below the gas's level.", "eV": {"r²SCAN+rVV10": 1.5, "CCSD(T) on a cluster": 1.69, "HSE06-D3(BJ)": 1.35, "rev-vdW-DF2": 1.3, "RPBE": 2.57, "ωB97M-V on a cluster": 1.64}, "agreement": "The slab's 3 methods with dispersion agree on the sign, and span 0.20 eV, or 13% of r²SCAN+rVV10's value. RPBE, without dispersion, has the same sign as r²SCAN+rVV10.", "zero_point_term_to_add_eV": {"r²SCAN+rVV10": -0.06}}, {"quantity": "reverse barrier", "definition": "The energy of the saddle less that of the path's end.", "eV": {"r²SCAN+rVV10": 0.98, "CCSD(T) on a cluster": 1.34, "HSE06-D3(BJ)": 1.14, "rev-vdW-DF2": 0.92, "RPBE": 1.35, "ωB97M-V on a cluster": 1.23}, "agreement": "The slab's 3 methods with dispersion span 0.22 eV, or 22% of r²SCAN+rVV10's value.", "zero_point_term_to_add_eV": {"r²SCAN+rVV10": -0.04}}, {"quantity": "largest rise", "definition": "Each method's own largest rise from one state to a later one, between the reactants and the products, among the states that it calculated. In r²SCAN+rVV10 it's from the path's start to the saddle.", "eV": {"r²SCAN+rVV10": 1.81, "CCSD(T) on a cluster": 2.08, "HSE06-D3(BJ)": 1.78, "rev-vdW-DF2": 1.63, "RPBE": 2.57, "ωB97M-V on a cluster": 2.04}, "agreement": "The slab's 3 methods with dispersion span 0.18 eV, or 10% of r²SCAN+rVV10's value.", "zero_point_term_to_add_eV": {"r²SCAN+rVV10": -0.06}}, {"quantity": "adsorption energy", "definition": "The energy of the path's start less that of the reactants apart. It's negative where the gas binds, before it reacts. Only places near the reacting sites were searched.", "eV": {"r²SCAN+rVV10": -0.31, "CCSD(T) on a cluster": -0.39, "HSE06-D3(BJ)": -0.43, "rev-vdW-DF2": -0.34, "RPBE": 0.2, "ωB97M-V on a cluster": -0.4}, "agreement": "The slab's 3 methods with dispersion agree on the sign, and span 0.12 eV, or 39% of r²SCAN+rVV10's value. RPBE, without dispersion, has the opposite sign to r²SCAN+rVV10.", "zero_point_term_to_add_eV": {"r²SCAN+rVV10": 0.01}}, {"quantity": "reaction energy", "definition": "The energy of the products apart less that of the reactants apart. It's negative where the step releases energy. The surface after was relaxed from this path's end, and may not be in its lowest form.", "eV": {"r²SCAN+rVV10": 0.71, "CCSD(T) on a cluster": 0.58, "HSE06-D3(BJ)": 0.46, "rev-vdW-DF2": 0.58, "RPBE": 1.09, "ωB97M-V on a cluster": 0.64}, "agreement": "The slab's 3 methods with dispersion agree on the sign, and span 0.25 eV, or 35% of r²SCAN+rVV10's value. RPBE, without dispersion, has the same sign as r²SCAN+rVV10.", "zero_point_term_to_add_eV": {"r²SCAN+rVV10": -0.04}}, {"quantity": "reaction energy before anything leaves", "definition": "The energy of the path's end less that of the reactants apart.", "eV": {"r²SCAN+rVV10": 0.52, "CCSD(T) on a cluster": 0.35, "HSE06-D3(BJ)": 0.21, "rev-vdW-DF2": 0.37, "RPBE": 1.22, "ωB97M-V on a cluster": 0.41}, "agreement": "The slab's 3 methods with dispersion agree on the sign, and span 0.31 eV, or 60% of r²SCAN+rVV10's value. RPBE, without dispersion, has the same sign as r²SCAN+rVV10.", "zero_point_term_to_add_eV": {"r²SCAN+rVV10": -0.01}}, {"quantity": "desorption energy of what leaves", "definition": "The energy of the products apart less that of the path's end. It includes the surface's relaxation afterwards, and no barrier to it was searched for.", "eV": {"r²SCAN+rVV10": 0.2, "CCSD(T) on a cluster": 0.23, "HSE06-D3(BJ)": 0.25, "rev-vdW-DF2": 0.21, "RPBE": -0.13, "ωB97M-V on a cluster": 0.24}, "agreement": "The slab's 3 methods with dispersion agree on the sign, and span 0.05 eV, or 25% of r²SCAN+rVV10's value. RPBE, without dispersion, has the opposite sign to r²SCAN+rVV10.", "zero_point_term_to_add_eV": {"r²SCAN+rVV10": -0.03}}], "rate_constants": {"about": "log₁₀ of rates in s⁻¹ over one saddle at one site, by harmonic transition-state theory. Each takes its method's energies, and r²SCAN+rVV10's quantum vibrations of the atoms that the zero-point terms cover, with those under 50 cm⁻¹ raised to that. The spread is that of the methods with dispersion. It isn't the whole error, since tunnelling, other paths, anharmonic motion and the other atoms' entropy are left out. None is given where a barrier is too low for the theory, or from a molecule that the method binds by under 3kT. They haven't been checked against measurements, and aren't rates of growth or etching.", "tables": [{"of": "From the gas over the saddle. It's for a free site and an ideal gas at 1 Torr, and holds while adsorbed molecules mostly desorb again. None is given where they would mostly fill the site.", "rates": [{"celsius": 100, "log10_per_second": {"r²SCAN+rVV10": -18.9, "CCSD(T) on a cluster": -21.5, "HSE06-D3(BJ)": -17.0, "rev-vdW-DF2": -16.2, "RPBE": -33.4, "ωB97M-V on a cluster": -20.8}, "spread_in_decades": 5.3}, {"celsius": 200, "log10_per_second": {"r²SCAN+rVV10": -14.6, "CCSD(T) on a cluster": -16.6, "HSE06-D3(BJ)": -13.0, "rev-vdW-DF2": -12.4, "RPBE": -26.0, "ωB97M-V on a cluster": -16.1}, "spread_in_decades": 4.2}, {"celsius": 300, "log10_per_second": {"r²SCAN+rVV10": -11.7, "CCSD(T) on a cluster": -13.4, "HSE06-D3(BJ)": -10.5, "rev-vdW-DF2": -10.0, "RPBE": -21.2, "ωB97M-V on a cluster": -13.0}, "spread_in_decades": 3.4}, {"celsius": 400, "log10_per_second": {"r²SCAN+rVV10": -9.7, "CCSD(T) on a cluster": -11.1, "HSE06-D3(BJ)": -8.6, "rev-vdW-DF2": -8.2, "RPBE": -17.7, "ωB97M-V on a cluster": -10.7}, "spread_in_decades": 2.9}]}, {"of": "From the path's start over the saddle. The molecule can desorb instead, so this doesn't rank gases by how readily they react.", "rates": [{"celsius": 100, "log10_per_second": {"r²SCAN+rVV10": -11.1, "CCSD(T) on a cluster": -14.7, "HSE06-D3(BJ)": -10.7, "rev-vdW-DF2": -8.7, "RPBE": null, "ωB97M-V on a cluster": -14.2}, "spread_in_decades": 6.0}, {"celsius": 200, "log10_per_second": {"r²SCAN+rVV10": -6.1, "CCSD(T) on a cluster": -8.9, "HSE06-D3(BJ)": -5.8, "rev-vdW-DF2": -4.2, "RPBE": null, "ωB97M-V on a cluster": -8.5}, "spread_in_decades": 4.7}, {"celsius": 300, "log10_per_second": {"r²SCAN+rVV10": -2.8, "CCSD(T) on a cluster": -5.2, "HSE06-D3(BJ)": -2.6, "rev-vdW-DF2": -1.3, "RPBE": null, "ωB97M-V on a cluster": -4.8}, "spread_in_decades": 3.9}, {"celsius": 400, "log10_per_second": {"r²SCAN+rVV10": -0.5, "CCSD(T) on a cluster": -2.5, "HSE06-D3(BJ)": -0.3, "rev-vdW-DF2": 0.8, "RPBE": null, "ωB97M-V on a cluster": -2.2}, "spread_in_decades": 3.3}]}, {"of": "Backwards from the path's end over the saddle. The molecule can desorb instead, so this doesn't rank gases by how readily they react.", "rates": [{"celsius": 100, "log10_per_second": {"r²SCAN+rVV10": -0.8, "CCSD(T) on a cluster": -5.7, "HSE06-D3(BJ)": -3.0, "rev-vdW-DF2": 0.0, "RPBE": null, "ωB97M-V on a cluster": -4.2}, "spread_in_decades": 5.7}, {"celsius": 200, "log10_per_second": {"r²SCAN+rVV10": 1.8, "CCSD(T) on a cluster": -2.0, "HSE06-D3(BJ)": 0.1, "rev-vdW-DF2": 2.5, "RPBE": null, "ωB97M-V on a cluster": -0.8}, "spread_in_decades": 4.5}, {"celsius": 300, "log10_per_second": {"r²SCAN+rVV10": 3.5, "CCSD(T) on a cluster": 0.4, "HSE06-D3(BJ)": 2.2, "rev-vdW-DF2": 4.1, "RPBE": null, "ωB97M-V on a cluster": 1.4}, "spread_in_decades": 3.7}, {"celsius": 400, "log10_per_second": {"r²SCAN+rVV10": null, "CCSD(T) on a cluster": 2.1, "HSE06-D3(BJ)": 3.6, "rev-vdW-DF2": 5.2, "RPBE": null, "ωB97M-V on a cluster": 2.9}}]}]}, "notes": ["A separate search over sites and conformers found no product of this equation alone that lies more than 0.05 eV below this path's.", "HSE06-D3(BJ)'s exact exchange is on VASP's coarser grid (PRECFOCK = Fast). "], "states": {"about": "All of these are r²SCAN+rVV10's, unless a key names another method. An atom's number is its place in the cell, and a bonded neighbour is any atom within about 1.3 times the sum of the covalent radii, which at a saddle can be a mere contact. Energies count from the surface before the step, with any arriving gas far away. An imaginary wavenumber is from DFT's curvature along a direction that the optimiser's model gave, so its size is roughly a lower limit. Stiff vibrations are the harmonic ones above 1300 cm⁻¹, of the atoms around the reacting bonds alone. A slab's gap and edges are those of the whole thin slab at its k-points, surface states and underside included, so they aren't the material's own. Those points omit Γ, so they can overstate even the slab's gap, and serve only to compare states. Where a molecule has no bound empty level, its LUMO is a state of its box. The dipole is the whole cell's, and is positive where its positive end is on top. Bader's charges are left out where their basins were doubtful, and on a slab with covalent bonds between like atoms, where their signs can mislead. Hirshfeld's are on another scale, and are usually several times smaller. ", "in_order": [{"state": "the surface before the step", "is": "a minimum", "lengths_Å": {"Si55–H79": 1.49}, "stiff_vibrations_per_cm": [2153, 2159], "bonded_neighbours_Å": {"Si55": "H79 1.49, Si47 2.35, Si42 2.36, Si54 2.41", "H79": "Si55 1.49"}, "hirshfeld_charges_e": {"Si55": 0.07, "H79": -0.07}, "gap_eV": {"r²SCAN+rVV10": 1.69, "HSE06-D3(BJ)": 2.12}, "band_edges_from_the_vacuum_eV": {"r²SCAN+rVV10": {"highest_filled": -5.25, "lowest_empty": -3.56}, "HSE06-D3(BJ)": {"highest_filled": -5.5, "lowest_empty": -3.38}}, "dipole_e_Å": 0.04}, {"state": "the arriving gas", "is": "a molecule of SiC₂H₆Cl₂", "lengths_Å": {"Si81–Cl90": 2.06}, "bonded_neighbours_Å": {"Si81": "C82 1.85, C86 1.85, Cl91 2.06, Cl90 2.06", "Cl90": "Si81 2.06"}, "hirshfeld_charges_e": {"Si81": 0.39, "Cl90": -0.13}, "homo_lumo_gap_eV": {"r²SCAN+rVV10": 7.32, "HSE06-D3(BJ)": 7.61}}, {"state": "the path's start", "is": "a minimum", "energy_eV": -0.31, "lengths_Å": {"H79–Cl90": 3.01, "Si81–Si55": 4.58, "Si55–H79": 1.49, "Si81–Cl90": 2.06}, "bonded_neighbours_Å": {"Si55": "H79 1.49, Si42 2.35, Si47 2.35, Si54 2.40", "H79": "Si55 1.49", "Si81": "C82 1.85, C86 1.85, Cl91 2.06, Cl90 2.06", "Cl90": "Si81 2.06"}, "hirshfeld_charges_e": {"Si55": 0.07, "H79": -0.08, "Si81": 0.39, "Cl90": -0.09}, "gap_eV": {"r²SCAN+rVV10": 1.69, "HSE06-D3(BJ)": 2.12}, "dipole_e_Å": 0.2}, {"state": "the saddle", "is": "a saddle", "energy_eV": 1.5, "lengths_Å": {"H79–Cl90": 1.87, "Si81–Si55": 2.69, "Si55–H79": 1.72, "Si81–Cl90": 2.96}, "angles_deg": {"Si55–H79–Cl90": 144, "Si81–Cl90–H79": 32, "H79–Si55–Si81": 38, "Cl90–Si81–Si55": 74}, "imaginary_wavenumber_per_cm": 510, "bonded_neighbours_Å": {"Si55": "H79 1.72, Si42 2.35, Si47 2.36, Si54 2.41, Si81 2.69", "H79": "Si81 1.71, Si55 1.72", "Si81": "H79 1.71, C82 1.85, C86 1.85, Cl91 2.09, Si55 2.69", "Cl90": "none"}, "hirshfeld_charges_e": {"Si55": 0.07, "H79": -0.03, "Si81": 0.38, "Cl90": -0.19}, "gap_eV": {"r²SCAN+rVV10": 1.65, "HSE06-D3(BJ)": 2.08}, "dipole_e_Å": 0.2}, {"state": "the path's end", "is": "a minimum", "energy_eV": 0.52, "lengths_Å": {"H79–Cl90": 1.29, "Si81–Si55": 2.35, "Si55–H79": 5.71, "Si81–Cl90": 5.76}, "bonded_neighbours_Å": {"Si55": "Si81 2.35, Si47 2.36, Si42 2.36, Si54 2.41", "H79": "Cl90 1.29", "Si81": "C86 1.86, C82 1.86, Cl91 2.09, Si55 2.35", "Cl90": "H79 1.29"}, "hirshfeld_charges_e": {"Si55": 0.0, "H79": 0.08, "Si81": 0.31, "Cl90": -0.07}, "gap_eV": {"r²SCAN+rVV10": 1.7, "HSE06-D3(BJ)": 2.13}, "dipole_e_Å": 0.03}, {"state": "the surface after the step", "is": "a minimum", "lengths_Å": {"Si81–Si55": 2.35}, "bonded_neighbours_Å": {"Si55": "Si81 2.35, Si47 2.36, Si42 2.37, Si54 2.41", "Si81": "C86 1.86, C82 1.86, Cl91 2.09, Si55 2.35"}, "hirshfeld_charges_e": {"Si55": 0.0, "Si81": 0.3}, "gap_eV": {"r²SCAN+rVV10": 1.7, "HSE06-D3(BJ)": 2.13}, "band_edges_from_the_vacuum_eV": {"r²SCAN+rVV10": {"highest_filled": -5.14, "lowest_empty": -3.44}, "HSE06-D3(BJ)": {"highest_filled": -5.41, "lowest_empty": -3.28}}, "dipole_e_Å": 0.11}, {"state": "the leaving gas", "is": "a molecule of HCl", "lengths_Å": {"H79–Cl90": 1.28}, "stiff_vibrations_per_cm": [2971], "bonded_neighbours_Å": {"H79": "Cl90 1.28", "Cl90": "H79 1.28"}, "hirshfeld_charges_e": {"H79": 0.11, "Cl90": -0.11}, "homo_lumo_gap_eV": {"r²SCAN+rVV10": 7.8, "HSE06-D3(BJ)": 8.31}}]}, "structures": {"about": "Positions in Å of the reacting groups and the atoms that hold them, with the vacuum along +z. The slab is periodic in its plane, so two bonded atoms may be printed a cell apart. The minima and saddles are r²SCAN+rVV10's.", "the path's start": "Si42 6.87 9.43 13.72; Si47 9.59 12.15 13.72; Si54 10.37 8.66 14.93; Si55 8.67 10.36 14.92; H79 8.31 10.72 16.32; Si81 7.30 12.09 18.93; C82 6.64 12.60 20.58; H83 7.42 13.11 21.15; H84 5.79 13.29 20.45; H85 6.30 11.74 21.15; C86 7.93 13.48 17.90; H87 7.16 14.26 17.80; H88 8.20 13.14 16.89; H89 8.81 13.92 18.36; Cl90 5.79 11.10 17.92; Cl91 8.82 10.74 19.24", "the saddle": "Si42 6.85 9.42 13.71; Si47 9.60 12.19 13.74; Si54 10.39 8.59 14.93; Si55 8.71 10.31 14.85; H79 7.55 10.68 16.06; Si81 8.49 11.02 17.44; C82 7.83 9.72 18.57; H83 8.40 9.74 19.51; H84 6.77 9.87 18.77; H85 7.96 8.73 18.13; C86 8.09 12.81 17.69; H87 7.06 12.93 18.03; H88 8.20 13.37 16.76; H89 8.78 13.24 18.42; Cl90 5.73 10.99 16.36; Cl91 10.56 10.88 17.62", "the path's end": "Si42 6.88 9.45 13.74; Si47 9.60 12.15 13.73; Si54 10.37 8.63 14.92; Si55 8.68 10.35 14.97; H79 3.89 7.96 16.95; Si81 8.48 10.82 17.26; C82 7.64 9.45 18.20; H83 7.75 9.61 19.27; H84 6.58 9.41 17.96; H85 8.09 8.47 17.96; C86 7.71 12.47 17.65; H87 6.65 12.46 17.40; H88 8.19 13.28 17.09; H89 7.82 12.69 18.72; Cl90 2.74 8.22 17.46; Cl91 10.46 10.90 17.92"}, "run_times": ["search for the step's paths with the learned potential PET-MAD and D3(BJ) (91 atoms): 2,745 s on 16 vCPUs (Intel Xeon).", "first guesses at the step's saddles with the learned potential PET-MAD and D3(BJ) (91 atoms): 331 s on 16 vCPUs (AMD EPYC).", "searches for saddles and their ends with a learned potential, and not DFT, 3 runs (91 atoms): 22 to 442 s each on one shared H100.", "relaxations with a learned potential, and not DFT, 2 runs (89 to 91 atoms): 23 to 40 s each on one shared H100.", "checks of the proposed structures with the learned potential PET-MAD and D3(BJ), 2 runs (91 atoms): 19 to 52 s each on 8 vCPUs (Intel Xeon).", "search for the lowest product with the learned potential PET-MAD and D3(BJ) (91 atoms): 204 s on 16 vCPUs (AMD EPYC).", "single points of a molecule or a capped cluster in HSE06-D3(BJ), ωB97M-V, r²SCAN+rVV10, in a triple-zeta basis, in PySCF, 7 runs (2 to 25 atoms): 8 to 313 s each on 8 vCPUs (AMD EPYC).", "CCSD(T) of a molecule or a capped cluster in a triple-zeta basis, with MP2 in a quadruple-zeta one, in PySCF, 3 runs (2 to 14 atoms): 9 to 78 s each on 8 vCPUs (AMD EPYC).", "CCSD(T) of a molecule or a capped cluster in a triple-zeta basis, with MP2 in a quadruple-zeta one, in PySCF, 4 runs (23 to 25 atoms): 386 to 980 s each on 16 vCPUs (AMD EPYC, Intel Xeon)."]}